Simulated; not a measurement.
{"formula": "SrGeO3", "space_group": "Pm-3m", "property": "the electronic and static permittivities, Born charges and optical vibrations at Γ", "method": {"name": "the dielectric response, starting from the crystal as relaxed in HSE06+D3", "program": "our DFT code", "run_in": "HSE06+D3", "as_run": ["Our DFT code calculated the response to a field and the vibrations at Γ by perturbation theory in HSE06+D3, for the relaxed crystal."], "by_quantity": ["birefringence: HSE06+D3, of the electrons alone, at long wavelengths; in size", "refractive index: HSE06+D3, of the electrons alone, at long wavelengths"], "in_general": "Perturbation theory gives the electronic permittivity and, except in most magnets, the Born charges. Where it can't take the ground state's functional, another stands in. Harmonic vibrations give the ions' part. Against measurements, r²SCAN's electronic permittivity was typically 5% off (HSE06's 2%), at worst 31% high or 66% low, and the top frequency 3%. Across 120 crystals, r²SCAN's static permittivity was typically 4% off below 20, and 21% above. Our DFT code gives the electrons' response and force constants. A repeat uses VASP. Our own scripts take slopes where runs give only forces or Berry phases, impose symmetry and sum rules, find the modes, and apply Gonze and Lee's formulas."}, "notes": ["Our DFT code calculated the response to a field and the vibrations at Γ by perturbation theory in HSE06+D3, for the relaxed crystal."], "structure": {"cell": {"a": 3.765}, "sites": [["Sr", "1a", 0, 0, 0], ["Ge", "1b", 0.5, 0.5, 0.5], ["O", "3c", 0, 0.5, 0.5]], "relaxed_in": "HSE06+D3", "starting_structure": "a measured one from the Crystallography Open Database"}, "values": {"electronic_permittivity": 3.92, "static_permittivity": 18.4, "refractive_index": 1.979, "birefringence": 0, "lowest_optical_vibration_at_Γ_in_cm⁻¹": 186, "highest_vibration_at_Γ_without_the_longitudinal_shift_in_cm⁻¹": 663, "highest_vibration_at_Γ_with_the_longitudinal_shift_in_cm⁻¹": 793}, "notes_on_the_results": {"notes": ["Electronic permittivity ε∞, with the ions held: 3.92. Well below the gap and above the vibrations, the mean gives a refractive index of 1.979.", "Born charges in e, as means over directions: Sr +2.58, Ge +4.51, O −2.36 (principal values −3.46, −1.81 and −1.81).", "Static permittivity, with the ions free and the cell held: 18.4. Of the 14.5 that the ions add to the mean, 10.6 comes from the vibration at 291 cm⁻¹ (kinetic energy 65% O and 35% Ge) and 2.96 from that at 186 cm⁻¹ (58% Sr, 27% Ge and 15% O). The polar vibrations' mean frequency, weighted by what each adds and taken over inverse squares, is 261 cm⁻¹.", "Optical vibrations at Γ, without the longitudinal shift, in cm⁻¹: 186* (×3), 291* (×3), 304 (×3), 663* (×3). Those marked * are infrared-active. The lowest one's kinetic energy is 58% Sr, 27% Ge and 15% O, and the highest one's 97% O. With the field that a long polar wave brings, the highest frequency in any direction is 793 cm⁻¹, and that vibration's kinetic energy is 86% O and 13% Ge."]}, "run_times": {"this_calculation": ["Our DFT code, HSE06+D3 DFPT Γ-point phonons with their ground state (5 atoms, 256 k-points): 42 s on 16 vCPUs (AMD EPYC).", "Our DFT code, HSE06 single point (5 atoms, 5×5×5 k-mesh): 5 s on 16 vCPUs (AMD EPYC).", "Our DFT code, HSE06 DFPT permittivity and Born charges with their ground state (5 atoms, 5×5×5 k-mesh, 6×6×6 k-mesh for the field's response in a reduced basis, 4×4×4 k-mesh for the exact exchange in that response): 47 s on 16 vCPUs (AMD EPYC).", "Together these used 25 vCPU-minutes."]}}